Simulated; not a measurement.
{"formula": "Mo4Cr5", "space_group": "I4/mmm", "property": "orbital make-up of the electronic states", "method": {"name": "r²SCAN, with Löwdin's projections of the states", "program": "our DFT code", "known_error": "In our tests on 61 crystals, our DFT code and VASP agreed within 0.05 eV on a centre and 1 point on a share nine times in ten, but another choice of orbitals often changes a share by 10 to 60% of itself, and typically moves a centre by 0.1 eV, or by 0.3 for an early metal's d and 0.7 for a metal's p."}, "notes": ["Our DFT code projects the states on free atoms' orbitals, made orthogonal by Löwdin's method, and our own script averages over energy, so counts and shares are approximate.", "A shell's centre is the mean energy of the middle 80% of its filled states, over all its element's atoms, and its marks are the means around their 10% and 90% points. Its count includes its share of the bonds, so a formally empty shell has one too.", "Energies are from the Fermi level, and states are counted down to −17 eV. A shell may have gaps between its marks, so its centre is a mean and needn't be a level. Weight in a distant band can pull a mark far out, and the centre too.", "Densities of states are of both spins, and are converged to about 5%, except beside narrow peaks and in dips. Those at the Fermi level are averaged over about 0.1 eV, so beside a steep edge they take in its tail.", "The rest of the states lies in shells that aren't named, such as most elements' outer s, or in no orbital, as between the atoms. Most metals' empty p shells aren't projected on, so their neighbours' counts and shares take in part of that weight.", "The remaining notes are on the crystal's structure and ground state.", "r²SCAN puts the magnetic metals Cr, Fe and Co too low in energy beside many of their compounds, so one that has been made can seem unstable, most of all where that element is among its competing phases.", "r²SCAN can give a metal moments that are too large, or that the real one lacks, and can choose the wrong order.", "r²SCAN's large moments on Cr made several metals' volumes over 5% too large in our tests."], "structure": {"cell": {"a": 9.122, "c": 3.061}, "sites": [["Mo", "8i", 0.3299, 0, 0], ["Cr", "2a", 0, 0, 0], ["Cr", "8h", 0.3351, 0.3351, 0]], "relaxed_in": "r²SCAN", "starting_structure": "a calculated one from the Alexandria database"}, "values": {"filled_shells": {"Mo 4d": {"electrons_per_atom": 5.2, "centre_eV": -2.85, "lower_mark_eV": -4.6, "upper_mark_eV": -1.0}, "Cr 3d": {"electrons_per_atom": 5.0, "centre_eV": -2.37, "lower_mark_eV": -4.0, "upper_mark_eV": -1.0}}, "states_at_the_fermi_level_per_eV_per_atom": 0.27, "mean_states_per_eV_per_atom_in_ranges_from_the_fermi_level": {"−1.5 to 0 eV": 0.79, "−0.3 to 0 eV": 0.29, "0 to 0.3 eV": 0.28, "0 to 1.5 eV": 1.12}, "shares_at_the_fermi_level_percent": {"Cr 3d": 43, "Mo 4d": 36, "the rest": 22}, "states_at_the_fermi_level_per_eV_per_atom_of_its_element": {"Mo 4d": 0.22, "Cr 3d": 0.21}}, "ground_state": {"method": "r²SCAN", "program": "our DFT code", "energy_above_hull_meV_per_atom": 121, "magnetic_order": "antiferromagnetic"}, "notes_on_the_results": {"notes": ["Within 1.5 eV of the Fermi level the density of states, per eV and atom and averaged over about 0.1 eV, is highest (1.91) at +1.30 eV. Within 1.5 eV of the Fermi level it is lowest (0.27) at +0.05 eV."]}, "run_times": {"this_property": ["Our DFT code, r²SCAN single point with density of states (18 atoms, 192 k-points, 1,344-point k-mesh for the density of states, spin-polarised): 1.8 min on 16 vCPUs (Intel Xeon)."]}}